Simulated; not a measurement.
{"formula": "Bi3O4Cl", "space_group": "C2/c", "property": "effective masses", "method": {"name": "r²SCAN without spin–orbit coupling or phonons, as the bare bands' conductivity masses, averaged over each edge's carriers at 300 K", "program": "The DFT code and BoltzTraP2 26.3.1"}, "notes": ["A carrier's mass is the harmonic mean over directions.", "The distance to the next band is the least at one k-point, among the states within 0.1 eV of the edge.", "Spin–orbit coupling on its heavy atoms can change the masses markedly.", "Coordinates of k are in the reciprocal axes of the conventional cell.", "The remaining notes are on the crystal's structure and ground state.", "With spin–orbit coupling a gap in r²SCAN is usually too narrow, so it needn't be nearer the real one than the gap without."], "caution": "Some of these results are doubtful; see the notes after them.", "structure": {"cell": {"a": 19.452, "b": 5.692, "c": 5.73, "beta": 105.69}, "sites": [["Bi", "4e", 0, 0.704, 0.25], ["Bi", "8f", 0.1455, 0.2051, 0.4365], ["O", "8f", 0.0648, 0.4312, 0.4829], ["O", "8f", 0.0927, 0.039, 0.1082], ["Cl", "4c", 0.25, 0.25, 0]], "relaxed_in": "r²SCAN", "starting_structure": "a measured one from the Crystallography Open Database"}, "values": {"electron_mass_mₑ": 0.38, "electron_masses_by_direction_mₑ": {"at 2° from the normal to the ab plane": 0.3, "along b": 0.37, "at 2° from a": 0.52}, "electron_density_of_states_mass_mₑ": 0.38, "effective_density_of_conduction_states_at_300_K_per_cm3": 5.8e+18, "conduction_bottom_at": "zone-boundary point k = (1, 0, 0)", "distance_to_the_next_conduction_band_eV": 0.57, "hole_mass_mₑ": 4.8, "hole_masses_by_direction_mₑ": {"along b": 3.0, "along c": 3.6, "normal to the bc plane": 45}, "hole_density_of_states_mass_mₑ": 5.9, "effective_density_of_valence_states_at_300_K_per_cm3": 3.6e+20, "valence_top_at": "zone-boundary point k = (0.5, 0.5, 0)", "distance_to_the_next_valence_band_eV": 0.31}, "ground_state": {"method": "r²SCAN", "program": "dft", "energy_above_hull_meV_per_atom": 2, "magnetic_order": "none"}, "notes_on_the_results": {"notes": ["The remaining notes are on the crystal's structure and ground state.", "Without spin–orbit coupling, a wide gap in r²SCAN of an oxide of Bi is typically within about 10% of the measured edge of absorption."], "on_the_method": {"known_error": "We have no test on bands as narrow as its holes', whose masses depend strongly on the functional, and whose real carriers often hop as small polarons."}}, "run_times": {"this_property": ["r²SCAN single point with band energies, 6 runs (16 atoms, 36 k-points): from 10 s (bands at 58 k-points) to 27 s (bands at 288 k-points) on 16 vCPUs (AMD EPYC), summing to 1.7 min.", "r²SCAN single point with band energies (16 atoms, 36 k-points, bands at 1 k-point): 9 s on 4 vCPUs (AMD EPYC).", "BoltzTraP2, band interpolation and Boltzmann transport (16 atoms, 4 bands, 543 irreducible k-points): 34 s on 4 vCPUs (AMD EPYC).", "Together these used 30 vCPU-minutes."]}}